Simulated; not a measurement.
{"formula": "Ac(NO3)2Br", "space_group": "C2/c", "property": "relaxed structure and formation energy", "method": {"name": "r²SCAN", "program": "dft", "known_error": "On oxides and halides in our tests, it missed measured formation enthalpies by 0.07 eV per atom and volumes by 1% on average."}, "notes": ["A learned potential took the relaxation's first steps, and DFT finished it. No distortion of lower symmetry was looked for, except any that an order of spins or orbitals brings, so the crystal may be unstable against one.", "The values with spin–orbit coupling rest on a further run, with no atom moved. All the others leave it out.", "The hull is built from a list of measured and predicted phases of these elements, in the same method. Most of those were relaxed by a learned potential and then loosely by DFT, which in a few left the potential's cell as it was.", "A label such as O1 counts that element's sites, in the structure's order.", "The formation energy is relative to fcc Ac, N₂ molecules, solid Br₂ and O₂ molecules.", "Our list of phases has no other structure of this formula, so none was compared.", "Actinium has no stable isotope, so this crystal is radioactive.", "The gap in r²SCAN is typically 20 to 30% too narrow, by our tests.", "With spin–orbit coupling a gap in r²SCAN is usually too narrow, so it needn't be nearer the real one than the gap without."], "structure": {"cell": {"a": 6.244, "b": 11.637, "c": 8.845, "beta": 95.24}, "sites": [["Ac", "4e", 0, 0.0899, 0.25], ["N", "8f", 0.2467, 0.3692, 0.3476], ["Br", "4e", 0, 0.6286, 0.25], ["O", "8f", 0.1323, 0.2904, 0.3843], ["O", "8f", 0.1538, 0.0667, 0.5508], ["O", "8f", 0.2287, 0.1077, 0.7871]], "relaxed_in": "r²SCAN", "before_relaxation": {"source": "a calculated one from the Alexandria database", "space_group": "C2/c", "cell": {"a": 6.25, "b": 11.768, "c": 9.021, "beta": 95.48}, "sites": [["Ac", "4e", 0, 0.089, 0.25], ["N", "8f", 0.2465, 0.3698, 0.3486], ["Br", "4e", 0, 0.6293, 0.25], ["O", "8f", 0.1335, 0.2895, 0.3841], ["O", "8f", 0.1539, 0.0658, 0.5503], ["O", "8f", 0.2304, 0.1056, 0.7852]]}}, "values": {"formation_energy_eV_per_atom": -1.221, "energy_above_hull_meV_per_atom": 16, "cohesive_energy_eV_per_atom": 4.37, "band_gap_eV": 3.37, "gap_is_direct": false, "least_direct_gap_eV": 3.4, "density_g_per_cm3": 4.47, "volume_Å3_per_atom": 16.0, "magnetic_order": "none", "formation_energy_with_spin_orbit_eV_per_atom": -1.217, "band_gap_with_spin_orbit_eV": 3.26, "least_direct_gap_with_spin_orbit_eV": 3.33, "dimensions_of_bonding": 3, "is_polar": false, "nearest_neighbours_Å": {"N–O": 1.22, "Ac–O": 2.71, "Ac–Br": 3.15}, "neighbours": {"Ac": "8 O (4 at 2.71, 2 at 2.76 and 2 at 2.77 Å) and 2 Br at 3.15 Å", "N": "3 O (1 at 1.22, 1 at 1.24 and 1 at 1.28 Å)", "Br": "2 Ac at 3.15 Å (164° apart)", "O1": "1 N at 1.22 Å and 1 Ac at 2.71 Å", "O2": "1 N at 1.28 Å and 2 Ac at 2.76 and 2.77 Å", "O3": "1 N at 1.24 Å and 1 Ac at 2.71 Å"}, "shortest_distances_of_other_pairs_Å": {"Ac–N": 3.18}, "lowest_mixture_of_other_formulas": [{"formula": "Ac(NO3)3", "space_group": "P2_1/c", "share_of_atoms": 0.867, "formation_energy_eV_per_atom": -1.057, "structure_is_by_analogy": true}, {"formula": "AcBr3", "space_group": "P6_3/m", "share_of_atoms": 0.133, "formation_energy_eV_per_atom": -2.4, "structure_is_from": "the Materials Project"}], "energy_above_that_mixture_meV_per_atom": 16}, "notes_on_the_results": {"notes": ["Through its 2 Br and 8 O, Ac shares edges with 2 Ac and 2 N, and corners with 2 Ac and 4 N. Through its 3 O, N shares an edge with 1 Ac, and corners with 2 Ac.", "No moments survive from a start with parallel spins.", "The band gap is indirect, from Γ to a point near k = (0.23, 1, 0.38). The least direct gap lies at a point near k = (0.33, 1, −0.5). Here k is in the reciprocal axes of the conventional cell."]}, "run_times": {"relaxation_and_ground_state": ["The learned potential PET-MAD, first guess at the structure, which DFT may not use (20 atoms): 31 s on 4 vCPUs (AMD EPYC).", "r²SCAN single point, 2 runs (20 atoms): 21 s (24 k-points) and 76 s (30 k-points, spin-polarised) on 4 vCPUs (Intel Xeon).", "r²SCAN single point (20 atoms, 144 k-points): 15 s on 16 vCPUs (Intel Xeon).", "r²SCAN relaxation (20 atoms, 30 k-points, 9 steps): 47 s on 16 vCPUs (Intel Xeon).", "r²SCAN single point with band energies, 2 runs (20 atoms, 30 k-points): 10 s (bands at 26 k-points) and 18 s (bands at 86 k-points) on 16 vCPUs (Intel Xeon).", "r²SCAN+SOC single point with band energies, 2 runs (20 atoms, 24 k-points): 31 s (bands at 14 k-points) and 15 min (with a search for the band edges over many further k-points) on 16 vCPUs.", "Together these used 4.6 vCPU-hours."]}}